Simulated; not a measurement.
{"formula": "Ag2P3", "space_group": "C2/m", "property": "lattice thermal conductivity", "of": {"temperature_K": 300}, "method": {"name": "the phonons' Boltzmann equation by relaxation times, with three-phonon and isotope scattering, and wave-like tunnelling between branches, on forces from r²SCAN", "program": "The DFT code and phono3py 4.13, with our own scripts for the force constants", "known_error": "In our tests near 300 K, some in PBEsol, crystals that were too anharmonic for this method or had imaginary modes came out at 0.3 to 4 times the measured value."}, "notes": ["An element's sites are numbered in the order in which the structure lists them.", "Wavevectors q are in the reciprocal axes of the conventional cell. After ≡ comes the shortest equivalent one."], "caution": "Some of these results are doubtful; see the notes after them.", "structure": {"cell": {"a": 5.984, "b": 14.839, "c": 4.681, "beta": 109.64}, "sites": [["Ag", "4e", 0.25, 0.25, 0], ["Ag", "4h", 0, 0.1007, 0.5], ["P", "4i", 0.32, 0, 0.0256], ["P", "8j", 0.1698, 0.3814, 0.6846]], "relaxed_in": "r²SCAN", "starting_structure": "a calculated one, made by putting other elements into a structure from the Materials Project or the Crystallography Open Database and relaxing it with the learned potential PET-OMat"}, "values": {"conductivity_W_per_m_K": null}, "ground_state": {"method": "r²SCAN", "program": "dft", "energy_above_hull_meV_per_atom": 14, "magnetic_order": "none"}, "notes_on_the_results": {"notes": ["The conductivity isn't settled, since the fitted force constants give imaginary phonons, among them one of 3i cm⁻¹ at the zone-boundary point q = (1, 0, 0) ≡ (0, 1, 0) (in the Brillouin zone of C2/m), with 92% of its kinetic energy on Ag (50% on Ag1 and 42% on Ag2), which may be the fit's error or a real instability.", "With the imaginary modes simply left out, phono3py gives 2.6 W/(m K) at 300 K, as a mean over directions, with principal values from 1.6 to 3.7. That is by relaxation times and tunnelling, and without four-phonon scattering. It may be far off, and counts as no value. In our test in DFT, five real crystals with modes of up to 110i cm⁻¹ came out at 0.3 to 1.9 times their measured conductivities.", "Its harmonic spectrum, by frozen waves, leaves it unsettled whether any mode is imaginary. The lowest came out at 4i cm⁻¹ at the zone-boundary point q = (1, 0, 0) ≡ (0, 1, 0).", "The remaining notes are on the crystal's structure and ground state.", "At its size, the gap in r²SCAN is typically 20 to 40% too narrow, by our tests, and can be under half the real one."]}, "run_times": {"this_property": ["Drawing of randomly displaced supercells: 3 s on 4 vCPUs (AMD EPYC).", "r²SCAN single point, 68 runs: from 8 s (50 atoms, 6 k-points) to 16 s (50 atoms, 12 k-points) on 16 vCPUs (AMD EPYC), summing to 12 min.", "r²SCAN single point, 78 runs: from 13 s (30 atoms, 2×2×2 k-mesh) to 28 s (40 atoms, 2×2×2 k-mesh) on 4 vCPUs (AMD EPYC), summing to 27 min.", "r²SCAN DFPT permittivity and Born charges with their ground state (10 atoms, 135 k-points, further k-points of its own for the field's response): 61 s on 16 vCPUs (Intel Xeon).", "phono3py, harmonic phonons, after a fit of force constants to given forces (10 atoms, 702 q-points): 48 s on 16 vCPUs (Intel Xeon).", "phono3py, phonon Boltzmann transport by relaxation times with three-phonon scattering, after a fit of force constants to given forces (10 atoms, 702 q-points): 2.1 min on 16 vCPUs (Intel Xeon).", "Together these used 6.1 vCPU-hours."]}}